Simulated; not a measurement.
{"formula": "LaFeCN", "space_group": "P4/nmm", "property": "relaxed structure and formation energy", "method": {"name": "r²SCAN", "program": "dft", "known_error": "On magnetic metals in our tests, it missed measured formation enthalpies by 0.08 eV per atom and volumes by 2% on average. Its competing phases and elements may have used any of our builds. Put on one zero, their energies agreed within 0.13 meV per atom in nine of ten, but about one magnetic run in fifty ended in another state."}, "notes": ["The hull is built from a list of measured and predicted phases of these elements, in the same method. Most of those were relaxed by a learned potential and then loosely by DFT, which in a few left the potential's cell as it was.", "In our tests the cohesive energies of 22 transition metals missed by 0.4 eV per atom on average, and a compound carries its elements' errors in proportion.", "The states at the Fermi level are averaged over about 0.1 eV.", "Our list of phases has no other structure of this formula, so none was compared.", "r²SCAN can give a metal moments that are too large, or that the real one lacks, and can choose the wrong order.", "r²SCAN puts the magnetic metals Cr, Fe and Co too low in energy beside many of their compounds, so this crystal's energy above the hull may be too high."], "structure": {"origin_choice": 2, "cell": {"a": 3.602, "c": 7.824}, "sites": [["La", "2c", 0.25, 0.25, 0.3248], ["Fe", "2a", 0.75, 0.25, 0], ["C", "2c", 0.25, 0.25, 0.8397], ["N", "2c", 0.25, 0.25, 0.6598]], "relaxed_in": "r²SCAN", "before_relaxation": {"source": "a guess, made by putting other elements into a known structure and scaling its cell", "space_group": "P4/nmm", "origin_choice": 2, "cell": {"a": 3.609, "c": 7.725}, "sites": [["La", "2c", 0.25, 0.25, 0.3366], ["Fe", "2a", 0.75, 0.25, 0], ["C", "2c", 0.25, 0.25, 0.8548], ["N", "2c", 0.25, 0.25, 0.6378]]}}, "values": {"formation_energy_eV_per_atom": -0.552, "energy_above_hull_meV_per_atom": 213, "cohesive_energy_eV_per_atom": 5.8, "band_gap_eV": 0.0, "states_at_fermi_level_per_eV_per_atom": 0.24, "unenhanced_sommerfeld_coefficient_mJ_per_K2_per_mol_of_atoms": 0.56, "density_g_per_cm3": 7.22, "volume_Å3_per_atom": 12.69, "magnetic_order": "ferromagnetic", "kind_of_order_is_decided_in_this_method": true, "net_moment_μB_per_formula_unit": 1.91, "dimensions_of_bonding": 3, "is_polar": false, "nearest_neighbours_Å": {"C–N": 1.41, "Fe–C": 2.19, "La–N": 2.55}, "neighbours": {"La": "5 N (4 at 2.55 and 1 at 2.62 Å), 4 C at 2.85 Å, 4 Fe at 3.11 Å and 8 La (4 at 3.60 and 4 at 3.74 Å)", "Fe": "4 C at 2.19 Å, 4 Fe at 2.55 Å and 4 La at 3.11 Å [FeC₄ tetrahedron]", "C": "1 N at 1.41 Å, 4 Fe at 2.19 Å and 4 La at 2.85 Å", "N": "1 C at 1.41 Å and 5 La (4 at 2.55 and 1 at 2.62 Å)"}, "lowest_mixture_of_other_formulas": [{"formula": "LaN", "space_group": "I4mm", "share_of_atoms": 0.5, "formation_energy_eV_per_atom": -1.531, "structure_is_from": "our own calculations"}, {"formula": "C", "share_of_atoms": 0.25}, {"formula": "Fe", "share_of_atoms": 0.25}], "energy_above_that_mixture_meV_per_atom": 213}, "notes_on_the_results": {"notes": ["DFT reaches this structure both by itself and after a learned potential has taken the relaxation's first steps. No distortion of lower symmetry was looked for, except any that an order of spins or orbitals brings, so the crystal may be unstable against one.", "Through its 5 N, La shares edges with 8 La, and corners with 4 La (La–N–La 175°). That count leaves out Fe and C.", "The formation energy is relative to double hcp La, ferromagnetic bcc Fe, graphite and N₂ molecules.", "The LaN in the mixture lies 12 meV per atom below a measured form, which is in space group Fm-3m (COD 1537959).", "Its electrons could fill whole bands, but these overlap the next by at least 1.51 eV."]}, "run_times": {"relaxation_and_ground_state": ["The learned potential PET-OMat, first guess at the structure, which DFT may not use (8 atoms): 8 s on 4 vCPUs (AMD EPYC).", "r²SCAN single point, 19 runs: from 7 s (8 atoms, 100 k-points, spin-polarised) to 54 s (8 atoms, 968 k-points, spin-polarised) on 4 vCPUs, summing to 5.6 min.", "r²SCAN single point, 9 runs (spin-polarised): from 8 s (16 atoms, 150 k-points, light settings) to 54 s (32 atoms, 128 k-points, light settings) on 16 vCPUs (Intel Xeon), summing to 2.8 min.", "r²SCAN relaxation, 5 runs (spin-polarised): from 7 s (8 atoms, 384 k-points, 2 steps) to 54 s (32 atoms, 96 k-points, 7 steps) on 16 vCPUs, summing to 2.3 min.", "r²SCAN relaxation, 2 runs (8 atoms): 23 s (384 k-points, 8 steps) and 29 s (144 k-points, spin-polarised, 7 steps) on 4 vCPUs (Intel Xeon).", "r²SCAN single point with band energies (8 atoms, 968 k-points, bands at 205 k-points, spin-polarised): 13 s on 16 vCPUs (Intel Xeon).", "Together these used 1.9 vCPU-hours."]}}